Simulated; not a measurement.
{"step": "a step that breaks O201–H282 and O281–H283 and forms O281–H282, which the search gave in place of Si• + H₂O → Si–OH + H", "site": "a dangling bond on Si, backed by three O", "place": "3.3 Å into the amorphous SiO₂ from interface 1, Si(001) under SiO₂", "stack": "SiO₂ on Si(001) (model 4)", "model": "The clean cell has 280 atoms and is 11.5 × 11.5 Å in the plane. It repeats 18 Å of Si and 16 Å of amorphous SiO₂, with no vacuum. In the plane the Si has r²SCAN's lattice constant (a = 5.444 Å). The film is one small, fully bonded network of about 2.2 g/cm³, which stands in for the glass. The channel's atoms with one, two and three bonds to O number 1, 5 and 6 at interface 1, and 3, 2 and 6 at interface 2. The cell is one of 48 networks that were annealed by switching bonds under a model of springs, with six H atoms on chosen sorts of site. The learned potential PET-MAD relaxed the lowest, and r²SCAN chose among eight for a low energy, a clean gap, a small field in the channel and a usual density. The cell was aged until 47 anneals and pushes with PET-MAD proposed nothing that r²SCAN put 0.01 eV lower. r²SCAN then relaxed its atoms and its period. A real interface has many local structures, and this is only one.", "method": "Plane-wave PAW DFT in our DFT code, with waves that fade out about a cutoff of 510 eV and end at 561, the one k-point (¼, ¼, ¼) and 0.01 eV of Gaussian smearing. A model of springs sketched routes for this step, with its possible partners and the sides from which they meet. A learned potential followed those, and proposed 4 routes. The meta-GGA r²SCAN took a single point at each one's top, and relaxed the ends of each, with all atoms free in a fixed lattice. It ran a climbing-image nudged elastic band of five inner images on 2 of them, and the one with about the lowest top is given, with a preference for the named bonds and for low ends. That path's top came before one of its bonds broke, so it was run again for the part in which that breaks, which is the part given. The screened hybrid HSE06 then relaxed that route's ends and band again. The values in the double range-separated hybrid HISS and the long-range corrected hybrid LC-ωPBE are single points on HSE06's structures. The values in r²SCAN+rVV10 and the GGA RPBE are single points on r²SCAN's structures. The periodic images of each stage's fitted dipole are removed by this study's own model of layered dielectrics. Every functional's start, top and end were solved with a search for lower electronic states. This is one step at one site of one model, and another mechanism can be lower. The energies have no vibrations, tunnelling or temperature.", "known_errors": "Against 10 measured activation energies of H₂'s reaction with dangling bonds and of the H's loss, with zero-point terms, HSE06 was 0.35 eV off on average (16% of their size). That missed our marks, but beat predicting no change between like cases. The others' mean misses were: HISS 0.36 eV (17%), r²SCAN 0.39 eV (18%). At the Si and Ge of a channel, its barriers counted from H₂ in the gas were on average 0.33 eV too low (21%), and its energies to free an H atom 0.48 eV too high (18%). Some of the measured barriers count from H₂ dissolved in the oxide, which could move that first error by 0.1 eV (6%) either way. Those are all in Si, SiGe, SiC or SiO₂, and no other material's, passivant's or step's energy was checked. In 162 cases drawn at random, a wider search from another seed found a top over 0.1 eV lower in r²SCAN for 11, by up to 1.05 eV (65% of its barrier). In 124 cases, VASP's r²SCAN barrier on the same structures differed by 0.01 eV on average (0.9%). A site alone was relaxed once from the clean stack's structure, with no search for lower forms. ", "notes": ["The path was begun for the named step, so a more direct one between these ends can be much lower.", "In HSE06 and r²SCAN the step between the relaxed ends differs from its name, as O201–H282 also breaks, O281–H282 also forms and Si127–O281 is bonded at both ends.", "In HSE06 and r²SCAN the molecule has already come apart at the start, which lacks O281–H282.", "In HSE06 and r²SCAN the top still has the end's bonds unstretched. They change between other images, where a top of their own wasn't climbed, and could be higher.", "This is only the part of a route in which O281–H283 breaks, and its start is a well on that route. ", "In HSE06, HISS, LC-ωPBE, r²SCAN, r²SCAN+rVV10 and RPBE the start has an electron in the stack's own bands, or on atoms further from the site. Its energy then may depend on this thin cell, so no barrier or reaction energy uses it."], "conventions": "The reaction energy is the end's less the start's. Each is this route's own local minimum, with the reactants or the products side by side, and their lowest form can lie well under it. Atoms keep their numbers in the clean stack, but for added ones and the site's own H, which follow those, and z runs across the layers. Each near atom is given in one periodic image, so a bond may cross the cell's edge. An IAO charge is an atom's charge in our DFT code's intrinsic atomic orbitals.", "bonds_in_HSE06": {"broken": ["O201–H282", "O281–H283"], "formed": ["O281–H282"]}, "paths": {"HSE06": {"distance_along_it_angstrom": [0.0, 0.55, 1.01, 1.49, 2.03, 2.57, 3.07], "uncorrected_energy_eV": [0.0, 0.05, 0.17, 1.54, 0.92, 0.8, 0.78], "lengths_angstrom": {"Si127–O281": [1.67, 1.68, 1.75, 1.66, 1.6, 1.6, 1.6], "O201–H282": [1.03, 1.09, 1.52, 1.82, 1.88, 1.96, 2.0], "O281–H282": [1.5, 1.35, 1.04, 0.97, 0.96, 0.96, 0.96], "O281–H283": [0.96, 0.96, 0.97, 1.33, 2.0, 2.51, 2.8]}}, "r²SCAN": {"distance_along_it_angstrom": [0.0, 0.66, 1.13, 1.63, 2.23, 2.64, 3.17], "uncorrected_energy_eV": [0.0, 0.01, 0.14, 1.3, 0.79, 0.72, 0.7], "lengths_angstrom": {"O201–H282": [1.04, 1.06, 1.48, 1.81, 1.88, 1.93, 2.0], "O281–H282": [1.47, 1.42, 1.06, 0.98, 0.96, 0.96, 0.96], "O281–H283": [0.97, 0.97, 0.97, 1.35, 2.08, 2.45, 2.74]}}}, "hydrogen's_vibrations_in_r²SCAN": {"moving_atoms_with_all_others_held": ["H282", "H283"], "harmonic_modes_per_cm": {"start": [241, 854, 1029, 1404, 2292, 3650], "top": ["1553i", 291, 508, 596, 984, 3389], "end": [227, 266, 297, 359, 680, 3720]}, "zero_point_energy_to_add_eV": {"barrier": {"H": -0.229, "D": -0.162}, "reverse_barrier": {"H": 0.014, "D": 0.01}, "reaction_energy": {"H": -0.243, "D": -0.172}}}, "electrons_in_HSE06": {"gap of Si, eV": 1.13, "start": {"iao_charges": {"O281": -0.81, "H282": 0.4, "H283": 0.43, "Si127": 1.84}, "hirshfeld_spins": {"Si140": 0.03, "Si143": 0.03, "Si98": 0.02, "Si91": 0.02}}, "top": {"iao_charges": {"H282": 0.41, "H283": 0.07, "Si127": 1.83}, "hirshfeld_spins": {"H283": 0.39, "O281": 0.13}, "localised orbitals over the valence edge of Si": [{"eV": 1.56, "spin": "up", "filling": 1.0, "largest_shares": {"H283": 0.45, "O281": 0.12}}]}, "end": {"iao_charges": {"O281": -0.85, "H282": 0.41, "H283": 0.0, "Si127": 1.83}, "hirshfeld_spins": {"H283": 0.81}, "localised orbitals over the valence edge of Si": [{"eV": -2.34, "spin": "up", "filling": 1.0, "largest_shares": {"H283": 0.3}}]}}, "ends_in_HSE06": {"start": [{"atom": "O281", "bonds_angstrom": {"H283": 0.963, "Si127": 1.666}, "bond_angles_degrees": [109.4]}, {"atom": "H282", "bonds_angstrom": {"O201": 1.03}}, {"atom": "H283", "bonds_angstrom": {"O281": 0.963}}, {"atom": "Si127", "bonds_angstrom": {"O212": 1.607, "O280": 1.61, "O248": 1.614, "O281": 1.666}, "bond_angles_degrees": [100.8, 110.1, 110.3, 110.7, 111.8, 112.8]}], "end": [{"atom": "O281", "bonds_angstrom": {"H282": 0.956, "Si127": 1.603}, "bond_angles_degrees": [127.1]}, {"atom": "H282", "bonds_angstrom": {"O281": 0.956}}, {"atom": "H283", "bonds_angstrom": {}}, {"atom": "Si127", "bonds_angstrom": {"O281": 1.603, "O280": 1.622, "O212": 1.624, "O248": 1.632}, "bond_angles_degrees": [103.6, 107.6, 109.1, 111.2, 111.8, 113.5]}]}, "near_atoms_in_HSE06_angstrom": {"start": {"H283": [0.52, 0.07, 0.25], "O281": [1.18, -0.63, 0.17], "H282": [1.25, -0.79, -1.32], "Si127": [1.59, -1.18, 1.69], "O280": [0.37, 2.56], "O255": [1.18, 1.79, -1.7], "O201": [1.17, -0.77, -2.34], "O246": [-2.39, -1.65, 0.2], "O218": [-2.6, 0.16, -1.73], "O209": [2.37, 2.13], "Si143": [1.15, 0.87, -3.06], "O177": [-0.28, 3.43, -0.28], "Si118": [-3.12, -1.29, -1.22], "O212": [1.62, -2.79, 1.71], "O272": [1.9, 2.2, 2.29], "O248": [3.02, -0.58, 2.14], "O259": [-0.91, -3.4, 1.45], "O253": [1.08, -3.26, -1.7], "Si131": [-1.14, 3.52, 1.08], "Si140": [1.09, -2.4, -3.08], "Si150": [0.03, -0.18, 4.09], "O190": [3.74, 1.54, 0.69], "Si175": [0.57, -4.02, 1.58], "Si5": [4.22, 0.1, 1.26], "O187": [4.47, -1.01, 0.11], "O223": [0.86, -1.2, 5.0]}, "top, those over 0.1 Å from the start": {"H283": [0.0, 0.0, 0.0], "H282": [1.45, -0.9, -0.66], "O201": [1.21, -0.77, -2.46]}, "end, those over 0.1 Å from the start": {"H283": [-0.86, 0.62, 0.16], "O281": [1.65, -0.63, 0.2], "H282": [1.11, -0.51], "Si127": [1.71, -1.19, 1.71], "O201": [1.07, -0.78, -2.5], "O248": [3.14, -0.62, 2.27], "O190": [3.82, 1.52, 0.78], "Si5": [4.29, 0.07, 1.35], "O187": [4.58, -1.02, 0.18]}}, "other_routes_in_r²SCAN": ["Its top lies 0.09 eV under the given one's, and in it O281–H283 doesn't change as named and Si127–O281 doesn't change as named."], "run_times": ["r²SCAN relaxation in our DFT code (280 atoms): 58 s on 16 vCPUs (AMD EPYC).", "r²SCAN single point with a search for lower states in our DFT code (280 atoms): 129 s on 16 vCPUs (AMD EPYC).", "sketches of the reaction's routes from a model of springs: 4 s on 2 vCPUs (AMD EPYC).", "searches for saddles and their ends with a learned potential, and not DFT (282 atoms): 230 s on one shared H100.", "r²SCAN single point in our DFT code, 4 runs (282 atoms): 129 to 359 s each on 16 vCPUs (AMD EPYC, AMD EPYC 9755, Intel Xeon).", "r²SCAN relaxation of a reaction's end in our DFT code, 12 runs (279 to 282 atoms): 213 to 1,610 s each on 16 vCPUs (AMD EPYC, AMD EPYC 9755, Intel Xeon, Intel Xeon 6975P-C).", "r²SCAN elastic band in our DFT code, 2 runs (282 atoms): 4,180 to 6,604 s each on 32 vCPUs (AMD EPYC, Intel Xeon).", "r²SCAN relaxation of a reaction's end in our DFT code (282 atoms): 16 s on one H100.", "r²SCAN elastic band in our DFT code (282 atoms): 139 s on one H100.", "r²SCAN single point with a search for lower states in our DFT code, 4 runs (279 to 282 atoms): 14 to 32 s each on one H100.", "HSE06 relaxation in our DFT code (280 atoms): 356 s on 16 vCPUs (AMD EPYC).", "HSE06 single point with a search for lower states in our DFT code, 5 runs (279 to 282 atoms): 36 to 113 s each on one H100.", "HSE06 relaxation of a reaction's end in our DFT code (282 atoms): 558 s on 32 vCPUs (AMD EPYC).", "HSE06 relaxation of a reaction's end in our DFT code, 2 runs (279 to 282 atoms): 23 to 24 s each on one H100.", "HSE06 elastic band in our DFT code (282 atoms): 456 s on one H100.", "HISS single point with a search for lower states in our DFT code, 4 runs (279 to 282 atoms): 51 to 134 s each on one H100.", "HISS single point with a search for lower states in our DFT code (280 atoms): 61 s on one H200.", "RPBE single point with a search for lower states in our DFT code, 4 runs (279 to 282 atoms): 12 to 22 s each on one H100.", "RPBE single point with a search for lower states in our DFT code (280 atoms): 82 s on 16 vCPUs (AMD EPYC).", "r²SCAN+rVV10 single point with a search for lower states in our DFT code, 4 runs (279 to 282 atoms): 14 to 26 s each on one H100.", "r²SCAN+rVV10 single point with a search for lower states in our DFT code (280 atoms): 128 s on 16 vCPUs (AMD EPYC).", "LC-ωPBE single point with a search for lower states in our DFT code, 4 runs (279 to 282 atoms): 81 to 139 s each on one H100.", "LC-ωPBE single point with a search for lower states in our DFT code (280 atoms): 78 s on one H200.", "r²SCAN displacements of hydrogen in our DFT code, 3 runs (282 atoms): 1,053 to 1,903 s each on 16 vCPUs (Intel Xeon 6975P-C)."]}